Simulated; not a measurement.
{"formula": "W2O4(PO4)", "space_group": "P2_12_12_1", "property": "vacancy", "of": {"defect": "W vacancy", "charge": 0}, "method": {"name": "r²SCAN+U (U = 3 eV on W) supercell, relaxed in a fixed cell", "program": "dft", "known_error": ""}, "notes": ["An element's sites are numbered in the order in which the structure lists them.", "The values leave out spin–orbit coupling.", "The remaining notes are on the crystal's structure and ground state.", "The magnetic orders were compared without spin–orbit coupling, which is strong on W, and can change which is lowest.", "r²SCAN+U can choose the wrong magnetic order, or give one to a crystal that really has none.", "A U can give moments to a compound with one d electron that really has none, as it does the metal SrVO₃, and VO₂, whose ions really pair."], "caution": "The crystal's structure or ground state is in some doubt; see the notes after the results.", "structure": {"cell": {"a": 5.296, "b": 6.606, "c": 17.438}, "sites": [["W", "4a", 0.2423, 0.0884, 0.4556], ["W", "4a", 0.2442, 0.7467, 0.6274], ["P", "4a", 0.2333, 0.4497, 0.312], ["O", "4a", 0.0233, 0.5617, 0.5874], ["O", "4a", 0.0235, 0.0529, 0.1789], ["O", "4a", 0.018, 0.9011, 0.4025], ["O", "4a", 0.0351, 0.7311, 0.0047], ["O", "4a", 0.052, 0.408, 0.8341], ["O", "4a", 0.2332, 0.6093, 0.7281], ["O", "4a", 0.2424, 0.2589, 0.3615], ["O", "4a", 0.2458, 0.9088, 0.5412]], "relaxed_in": "r²SCAN+U (U = 3 eV on W)", "starting_structure": "a measured one from the Crystallography Open Database"}, "values": {"formation_energy_with_its_atom_put_in_its_element_eV": null, "element_as": null, "change_of_net_moment_muB": null}, "ground_state": {"method": "r²SCAN+U", "program": "dft", "energy_above_hull_meV_per_atom": 0, "magnetic_order": "ferromagnetic", "kind_of_order_is_decided_in_this_method": false}, "notes_on_the_results": {"notes": ["Its energy isn't settled. It changes the moments of atoms over 5.3 Å away by up to 0.4 μB, so the supercell has left the crystal's magnetic state. In a supercell of 88 atoms that repeats every 8.5 Å, the calculation gave 7.43 eV for the vacancy on W1, against W's fitted energy. The cell's net moment changed by −7.14 μB. A lone vacancy's energy in this crystal may be very different, so nothing here counts as a value. A learned potential (PET-OMat) gave DFT its first guess.", "The remaining notes are on the crystal's structure and ground state.", "The magnetic order is undecided, since the lowest states are too close to rank with confidence.", "The ground state's Fermi level lies about 1.1 eV above a gap of about 1.4 eV, with 4 electrons between them for every 44 atoms.", "The crystal comes out as a metal with its U, which suits insulators: a U favours moments, and an order of charges or orbitals that would open a gap can be missed."]}, "run_times": {"this_property": ["The learned potential PET-OMat, relaxations of a supercell with a vacancy (87 atoms, 2 defect positions): 4.8 min on 16 vCPUs (Intel Xeon).", "r²SCAN+U relaxation in a fixed cell, 9 runs (16 k-points, spin-polarised): from 4.2 min to 16 min (both of those: 87 atoms, 14 steps) on 16 vCPUs, summing to 1.7 h.", "r²SCAN+U single point, 4 runs (spin-polarised): from 17 s (44 atoms, 32 k-points) to 3.1 min (87 atoms, 16 k-points) on 16 vCPUs, summing to 7.9 min.", "r²SCAN+U single point, 2 runs (87 atoms, 144 k-points, spin-polarised): 12 to 17 min each on 32 vCPUs (Intel Xeon).", "Together these used 46 vCPU-hours.", "Its runs, timed or not, include those on the perfect crystal, but not any shared ones behind its element's energy."]}}